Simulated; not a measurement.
{"material": "P3₁21 GeO₂(10-10) on R-3c InF₃(01-12)", "family": "junctions of semiconductors and insulators", "design": {"substrate": "InF3", "film": "GeO2 P3_121", "fit": 1}, "method": "One abrupt interface between two stoichiometric slabs in vacuum, at 0 K, with the film strained to the substrate. Indices are on the axes of each space group's standard setting. Each crystal was relaxed beforehand in r²SCAN+rVV10 in VASP. The learned potential PET-MAD ranked its faces and endings, and with D3 chose the arrangement, and but for magnetic metals and some other magnets set the film's thinning and inner displacements and each slab's far face, which DFT holds as they are. r²SCAN+rVV10 in our DFT code (PAW, 480 eV, dipole correction) relaxed up to 6 Å on each side of the interface, and the same atoms of each slab alone, for up to three pairs of endings. The values are those of the pair with the highest work of separation less the cost of its two cuts, which is the potential's less what the bare slabs gain in DFT. That pair's bare substrate is then looked up in a table, made once beforehand, of the slabs that this library's calculations relaxed for the same cut of that face. The lowest in the same cell and on the same k-mesh is taken, unless one on another mesh, or in a smaller cell that tiles this one, is clearly lower. Any with more paired anions is passed over. The table's slab is run as it stands, in this cell and on this k-mesh, and here it's 0.10 J/m² lower than the search's own. So the work of separation, the substrate's bare levels and the dipole are that slab's. The field that carries the joined cell's band edges to the interface is still fitted with the search's own slab. That pair's bare film is then compared, by its shape, with a table, made once beforehand, of the substrates that this library's calculations relaxed for the same cut of its face. Here the most like of them lies clearly above the lowest in a cell that tiles this one, of those with no more paired anions. So the film is also started from that lowest slab, strained to fit, and relaxed and run in the same way as the search's. It ends 0.30 J/m² lower, so the work of separation, the film's bare levels and the dipole are that film's. The field that carries the film's band edges to the interface in the joined cell is still fitted with the search's own film. Band edges are those of the unstrained bulk crystals in HSE06, plus any spin–orbit shift, lined up by the atoms' potentials in each slab's middle, and followed to the interface along any field there. The spin–orbit shifts of InF₃ and GeO₂ are from r²SCAN in VASP.", "check_against_measurements": {"summary": "The valence offsets were compared with published measurements on 103 pairs, whatever face was measured, and the conduction offsets on 40, many of them derived from measured gaps. They were 0.91 and 0.93 eV off (root mean square). Half of the valence offsets were within 0.38 eV, but 19 missed by over 1 eV, and the worst by 3.9 eV. Sorted afterwards, those with a face that is said to be made neutral by a partly filled plane, or with a warning of a field, did no better than predicting no change, and those with a gap of over 6 eV were about 1.2 eV off. The work and the dipole are unchecked. About a fifth of the library was added after this comparison: most of its magnets, ordered alloys and semimetals, every crystal of over 24 atoms, and those with Pr, Nd or a noble gas.", "properties": {"valence offset": {"bar": "missed, with a mean error in a change of 0.92 eV, against a bar of 0.35 and 1.76 for predicting no change", "least_change_taken_as_resolved": "0.95 eV"}, "conduction offset": {"bar": "missed, with a mean error in a change of 0.70 eV, against a bar of 0.35 and 1.42 for predicting no change", "least_change_taken_as_resolved": "0.95 eV"}}}, "known_limit": "Our DFT code often warns that a k-mesh, which is shifted off Γ, lacks the crystal's symmetry. For 107 bulk crystals with that warning, the HSE06 gaps were within 0.1 eV of VASP's. Its effect on the slabs is untested.", "warnings": ["Nothing tests how far the two crystals would react in time, or whether this interface could be grown. Other faces, endings or oxygen contents can give very different values."], "caution": "Some of these results are doubtful; see the notes after them.", "substrate": {"formula": "InF3", "space_group": "R-3c", "lattice_lengths_A": [5.083, 5.083, 14.821], "face": "(01-12)", "cells_in_the_ending": 1, "outer_planes_before_relaxing": "F, F₂ at 1.3 Å, In₂ at 1.9 Å, F₂ at 2.5 Å (the cut goes through a plane of F₂, and leaves it partly filled, with F)", "on_the_relaxed_bare_face": "each element's outermost atom lies at a depth of 0.0 Å for F and 1.3 Å for In", "hse06_gap_eV": 6.44, "r2scan_rvv10_gap_without_spin_orbit_coupling_eV": 5.04, "spin_orbit_coupling_included": true, "bare_ionisation_energy_eV": 10.75, "bare_electron_affinity_eV": 4.31}, "film": {"formula": "GeO2", "space_group": "P3_121", "lattice_lengths_A": [4.927, 4.927, 5.651], "face": "(10-10)", "cells_in_the_ending": 1, "outer_planes_before_relaxing": "O, GeO at 0.5 Å, GeO at 1.2 Å, O at 1.6 Å", "on_the_relaxed_bare_face": "each element's outermost atom lies at a depth of 0.0 Å for O and 0.8 Å for Ge", "note": "The lattice lengths are the unstrained crystal's, and the bare levels the strained film's.", "hse06_gap_eV": 5.43, "r2scan_rvv10_gap_without_spin_orbit_coupling_eV": 4.14, "spin_orbit_coupling_included": true, "bare_ionisation_energy_eV": null, "bare_electron_affinity_eV": null}, "fit": "1 cell of GeO₂(10-10) on 1 of InF₃(01-12), with [1-210] along [2-1-10], in 29.2 Å² and 85 atoms; the film is strained by +3.1% and +1.7% in the plane and −1.2% along its normal", "values": {"valence_offset_eV": 1.61, "conduction_offset_eV": 0.61, "work_of_separation_J_per_m2": null, "shortest_distance_across_A": 1.78, "interface_dipole_eV": null, "alignment": "staggered (type II), with the lower conduction edge in InF₃ and the higher valence edge in GeO₂"}, "standard_errors": {}, "definitions": {"valence_offset_eV": "The film's valence edge less the substrate's.", "conduction_offset_eV": "The film's conduction edge less the substrate's.", "work_of_separation_J_per_m2": "The energy to part the interface into two relaxed slabs, with the film still strained.", "shortest_distance_across_A": "The shortest distance between an atom of the substrate and one of the film.", "interface_dipole_eV": "How far joining raises the film's levels against the substrate's, from where a common vacuum level puts them."}, "search": ["InF₃ ends, before relaxing and in one cell of its face, in F, F₂ at 1.3 Å, In₂ at 1.9 Å, F₂ at 2.5 Å (the cut goes through a plane of F₂, and leaves it partly filled, with F)", "GeO₂ ends, before relaxing and in one cell of its face, in O, GeO at 0.5 Å, GeO at 1.2 Å, O at 1.6 Å", "GeO₂ is chiral, and the search may have laid it in either hand"], "other_endings": ["with GeO₂ ending in O, Ge at 0.4 Å, O at 0.7 Å, O at 1.7 Å, the search's own cells rank 1.38 J/m² behind in the same DFT, and that pair was taken no further"], "bonding": "shortest distance across 1.78 Å (Ge–F, the film's atom first); contacts within 1.17 times their covalent radii and 0.7 Å of both atoms' shortest: Ge–F 3.4 per nm² at 1.78 Å, O–In 3.4 per nm² at 2.05 Å", "structure": {"cell_A": [[5.083, 0.0, 0.0], [0.0, 5.746, 0.0], [0.0, 0.0, 53.76]], "symbols": "F F F In In F F F F F F In In F F F F F F In In F F F F F F In In F F F F F F In In F F F O Ge O O O Ge Ge O O O Ge O O O Ge Ge O O O Ge O O O Ge Ge O O O Ge O O O Ge Ge O O O Ge O O O Ge Ge O O", "substrate_atoms": 40, "positions_from_the_learned_potential_A": [[1.65, 5.46, 7.34], [4.27, 0.68, 8.6], [3.55, 3.51, 8.51], [2.54, 5.3, 9.06], [5.05, 2.41, 9.31], [0.92, 4.13, 9.79], [1.71, 1.41, 9.72], [4.19, 2.15, 11.15], [3.25, 5.04, 11.03], [1.65, 2.97, 12.39], [0.87, 0.09, 12.39], [0.0, 1.88, 12.99], [2.54, 4.75, 12.99], [3.41, 0.8, 13.59], [4.21, 3.67, 13.59], [1.74, 4.44, 14.89], [0.81, 1.56, 14.89], [4.21, 5.2, 16.18], [3.41, 2.33, 16.18], [2.54, 4.12, 16.78], [0.0, 1.25, 16.78], [0.87, 3.04, 17.38], [1.67, 0.17, 17.38], [4.28, 0.94, 18.67], [3.35, 3.81, 18.67], [1.67, 1.71, 19.96], [0.87, 4.58, 19.96], [0.01, 0.62, 20.59], [2.55, 3.5, 20.51], [3.42, 5.27, 21.17], [4.17, 2.39, 21.2], [1.68, 3.24, 22.37], [0.7, 0.33, 22.55], [4.28, 3.99, 23.9], [3.44, 1.12, 23.87], [2.55, 2.93, 24.19], [0.04, 0.06, 24.55], [0.9, 1.93, 24.89], [1.8, 4.72, 24.93], [3.14, 2.63, 26.27], [4.77, 2.26, 46.42], [0.37, 0.9, 45.53], [0.21, 5.15, 46.42], [2.03, 1.33, 45.21], [3.04, 4.03, 45.08], [4.7, 3.77, 45.52], [2.15, 2.8, 44.22], [0.55, 3.46, 44.04], [4.72, 0.54, 43.99], [2.84, 2.33, 42.7], [3.9, 0.93, 42.52], [2.99, 5.23, 42.19], [5.02, 1.4, 41.25], [0.7, 4.15, 40.91], [2.34, 4.69, 40.66], [4.88, 2.81, 40.22], [3.24, 3.35, 39.97], [2.47, 0.36, 39.63], [0.44, 2.28, 38.69], [1.43, 0.88, 38.34], [0.43, 5.23, 37.98], [2.47, 1.4, 37.03], [3.24, 4.15, 36.7], [4.88, 4.69, 36.45], [2.34, 2.81, 36.01], [0.7, 3.35, 35.76], [5.01, 0.36, 35.42], [2.98, 2.28, 34.47], [3.97, 0.88, 34.12], [2.98, 5.23, 33.77], [5.02, 1.4, 32.82], [0.7, 4.15, 32.49], [2.34, 4.69, 32.23], [4.89, 2.81, 31.8], [3.24, 3.34, 31.58], [2.42, 0.34, 31.19], [0.5, 2.33, 30.28], [1.41, 0.88, 29.87], [0.36, 5.35, 29.39], [2.48, 1.41, 28.59], [3.22, 4.21, 28.47], [4.79, 4.77, 27.86], [2.28, 2.93, 27.8], [0.65, 3.32, 27.45], [4.64, 0.08, 26.55]], "relaxed_positions_A": [[1.65, 5.46, 7.34], [4.27, 0.68, 8.6], [3.55, 3.51, 8.51], [2.54, 5.3, 9.06], [5.05, 2.41, 9.31], [0.92, 4.13, 9.79], [1.71, 1.41, 9.72], [4.19, 2.15, 11.15], [3.25, 5.04, 11.03], [1.65, 2.97, 12.39], [0.87, 0.09, 12.39], [0.0, 1.88, 12.99], [2.54, 4.75, 12.99], [3.41, 0.8, 13.59], [4.21, 3.67, 13.59], [1.74, 4.44, 14.89], [0.81, 1.56, 14.89], [4.21, 5.2, 16.18], [3.41, 2.33, 16.18], [2.54, 4.12, 16.78], [0.0, 1.25, 16.78], [0.87, 3.04, 17.38], [1.67, 0.17, 17.38], [4.28, 0.94, 18.67], [3.35, 3.81, 18.67], [1.67, 1.71, 19.96], [0.87, 4.58, 19.96], [0.01, 0.62, 20.6], [2.55, 3.5, 20.52], [3.4, 5.28, 21.14], [4.18, 2.4, 21.18], [1.69, 3.22, 22.37], [0.7, 0.32, 22.54], [4.28, 4.01, 23.87], [3.45, 1.14, 23.84], [2.55, 2.94, 24.19], [0.03, 0.07, 24.55], [0.91, 1.93, 24.86], [1.8, 4.74, 24.91], [3.14, 2.67, 26.26], [4.8, 2.25, 46.36], [0.4, 0.89, 45.48], [0.24, 5.14, 46.36], [2.06, 1.32, 45.15], [3.07, 4.02, 45.03], [4.73, 3.76, 45.46], [2.18, 2.79, 44.17], [0.57, 3.45, 43.99], [4.75, 0.53, 43.93], [2.87, 2.32, 42.64], [3.93, 0.92, 42.46], [3.02, 5.22, 42.13], [5.04, 1.39, 41.19], [0.72, 4.14, 40.86], [2.37, 4.68, 40.6], [4.91, 2.8, 40.17], [3.26, 3.34, 39.92], [2.5, 0.35, 39.58], [0.47, 2.27, 38.63], [1.46, 0.87, 38.28], [0.46, 5.22, 37.93], [2.5, 1.39, 36.98], [3.27, 4.14, 36.64], [4.91, 4.68, 36.39], [2.37, 2.8, 35.95], [0.72, 3.34, 35.7], [5.04, 0.35, 35.36], [3.01, 2.27, 34.41], [4.0, 0.87, 34.06], [3.0, 5.22, 33.71], [5.04, 1.39, 32.76], [0.72, 4.14, 32.43], [2.37, 4.68, 32.17], [4.91, 2.81, 31.75], [3.27, 3.33, 31.51], [2.46, 0.33, 31.13], [0.52, 2.32, 30.23], [1.43, 0.87, 29.84], [0.36, 5.33, 29.37], [2.47, 1.39, 28.53], [3.21, 4.21, 28.48], [4.77, 4.77, 27.85], [2.27, 2.94, 27.79], [0.64, 3.33, 27.4], [4.6, 0.07, 26.53]], "largest_force_eV_per_A": 0.046}, "notes_on_the_results": {"warnings": ["InF₃'s bare levels, and so the dipole, are those of its partly filled plane, and may be far from a real surface's. So may the line-up, where the crystals hardly bond.", "Alone, the slab of InF₃ has rearranged, moving an atom of F by 1.4 Å. Its bare levels are that slab's, and the work is measured against it.", "The calculated cell of InF₃ differs in shape from its measured one by over 5%, so the fit and the strains may not be the real crystal's.", "Alone, the slab of GeO₂ has rearranged, moving an atom of Ge by 1.7 Å. Its bare levels are that slab's, and the work is measured against it.", "The joined cell is the search's own, and wasn't started again from the lower bare slabs, so it may not be the lowest. A lower one would have a higher work, and could have another line-up and dipole.", "The comparison with measurements had each search's own bare slabs and joined cell, so it doesn't test a work that is found this way."], "why_null": "Values of bare_ionisation_energy_eV, bare_electron_affinity_eV, work_of_separation_J_per_m2 and interface_dipole_eV that aren't known to be sound are left out."}, "run_times": ["structure search with the learned potential PET-MAD and D3 (85 atoms): 332 s on 16 vCPUs (AMD EPYC).", "r²SCAN+rVV10 potentials and edges of a bulk crystal in our DFT code, 2 runs (8 to 9 atoms): 4 to 10 s each on 16 vCPUs (AMD EPYC).", "HSE06 band edges of a bulk crystal in our DFT code, 2 runs (8 to 9 atoms): 8 to 9 s each on 16 vCPUs (AMD EPYC, Intel Xeon).", "r²SCAN+rVV10 relaxation of a slab in our DFT code, 5 runs (40 to 85 atoms): 34 to 352 s each on 16 vCPUs (Intel Xeon).", "r²SCAN+rVV10 single point of a slab in our DFT code, 5 runs (40 to 85 atoms): 23 to 86 s each on 16 vCPUs (Intel Xeon).", "r²SCAN+rVV10 single point of the table's slab in our DFT code (40 atoms): 11 s on 16 vCPUs (AMD EPYC).", "r²SCAN+rVV10 relaxation of the film that starts from the table's slab in our DFT code (45 atoms): 1,182 s on 16 vCPUs (Intel Xeon).", "r²SCAN+rVV10 single point of the film that starts from the table's slab in our DFT code (45 atoms): 28 s on 16 vCPUs (Intel Xeon).", "HSE06 band edges of InF₃, at listed points and over the zone, in our DFT code (8 atoms): 15 s on 16 vCPUs (Intel Xeon).", "HSE06 band edges of GeO₂, at listed points and over the zone, in our DFT code (9 atoms): 12 s on 16 vCPUs (Intel Xeon)."]}